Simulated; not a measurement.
{"formula": "KS2AtO8", "space_group": "C2/m", "property": "spin–orbit splittings at the band edges", "method": {"name": "r²SCAN with spin–orbit coupling", "program": "dft", "known_error": "In our tests on 11 semiconductors with no atom heavier than tellurium, r²SCAN's split-off energies were typically 5% under the measured ones (in Carrier and Wei, arXiv:cond-mat/0403409), while its gaps are usually too narrow, and its spin splittings have had only one test against measurement (Sakano et al., arXiv:1205.3005)."}, "notes": ["The bands, and so the gap, were made self-consistent with spin–orbit coupling, with no atom moved.", "The crystal has an inversion, which with time reversal keeps every level twofold, so no band's spins are split.", "Coordinates of k are in the reciprocal axes of the conventional cell.", "The remaining notes are on the crystal's structure and ground state.", "Nearly all the compounds of At from which the hull is built are copies of like elements' compounds, so a missing competing phase is likelier than usual.", "Spin–orbit coupling, left out unless a result names it, is strong in At. In our r²SCAN tests it raised four astatides' formation energies by 0.2 eV per At atom, lowered KAtF₄'s by as much, and narrowed the astatides' gaps by up to 0.9 eV.", "The gap in r²SCAN is typically 20 to 30% too narrow, by our tests."], "values": {"r²SCAN_gap_without_the_coupling_eV": 2.97, "r²SCAN_gap_with_the_coupling_eV": 3.01, "valence_top_at": "near k = (0, 0.58, 0)", "conduction_bottom_at": "zone-boundary point k = (0, 0, 0.5)", "valence_spin_splitting_meV": 0, "valence_spin_splitting_coefficient_α_eV_Å": 0, "conduction_spin_splitting_meV": 0, "conduction_spin_splitting_coefficient_α_eV_Å": 0}, "structure": {"cell": {"a": 10.558, "b": 5.284, "c": 8.453, "beta": 122.3}, "sites": [["K", "2a", 0, 0, 0], ["S", "4i", 0.4028, 0, 0.2159], ["At", "2c", 0, 0, 0.5], ["O", "4i", 0.2933, 0, 0.2682], ["O", "4i", 0.3502, 0, 0.0195], ["O", "8j", 0.0088, 0.2722, 0.3063]], "relaxed_in": "r²SCAN", "starting_structure": "a guess, made by putting other elements into another crystal's structure, with its cell estimated from like compounds, by learned potentials and a fit to DFT's volumes"}, "ground_state": {"method": "r²SCAN", "program": "dft", "energy_above_hull_meV_per_atom": 0, "magnetic_order": "none"}, "notes_on_the_results": {"notes": ["Without the coupling, neither edge is a threefold level that lies clear of the other bands, so no split-off energy is given."]}, "run_times": {"this_property": ["r²SCAN+SOC single point with band energies (12 atoms, 60 k-points, with a search for the band edges over many further k-points): 5.5 min on 16 vCPUs (Intel Xeon)."]}}